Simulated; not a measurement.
{"fragment": "CH3NHC", "formula": "C2H4N", "face": "Co(0001)", "about": "Part of a network of reactions for the thermal atomic layer deposition of Co on itself. The slab was cut from the crystal at rev-vdW-DF2's lattice (a = 2.478, c = 4.003 Å), and is 6.0 Å thick, with its lowest 50% of atoms held. It's a magnet in rev-vdW-DF2, with up to 1.7 μB on an atom, and the learned potentials that proposed its structures take no spin. In rev-vdW-DF2's tests of this slab with Cl, CO and an adatom, a finer k-mesh than the energies' moved an energy of adsorption by up to 0.02 eV (1.2%), a wider cell (where the site was the same) by 0.01 eV (0.7%), and more held layers by 0.02 eV (0.9%), where the percentages are of those energies' mean size. r²SCAN+rVV10 makes the clean slab a stronger magnet than rev-vdW-DF2 does (1.80 μB an atom against 1.67), and can stand apart on it: counted from CH₄ and H₂, it puts a C atom 0.67 eV higher, against at most 0.13 on the pure metals without spin.", "method": "Plane-wave PAW DFT. rev-vdW-DF2 made the structures and vibrations, from starts that learned potentials proposed, and r²SCAN+rVV10, optB88-vdW and RPBE are single points on those structures. optB88-vdW is close kin to rev-vdW-DF2, so their agreement shows little, and RPBE has no dispersion, so it binds large fragments too weakly. A star marks what is adsorbed. Each fragment is alone in its cell on a clean face, where a film that grows is crowded and rough. Energies are electronic, with no zero-point energy unless they say so. The slab is Co64, with its lowest 32 atoms held, in a cell of 0.85 nm² by 22.5 Å, with a dipole correction. Its k-mesh is 2×2 shifted for structures and 3×3 shifted for energies, which are extrapolated from a Gaussian smearing of 0.2 eV. Each energy had a search for lower electronic states. rev-vdW-DF2's also tested for a magnet, and the other methods have spin only where it found one. Free molecules and solids were relaxed in rev-vdW-DF2 too, in cells and meshes of their own, and each method has one cutoff for them and the slab. Atoms count as bonded within 1.22 times the sum of their covalent radii plus 0.1 Å, and hollows of different stacking aren't told apart. Wavenumbers are with the slab held still, so by the reduced mass the stretch of a bond to one of its atoms is too low, by up to about half where that atom is much the lighter.", "search": "The learned potential PET-MAD relaxed 112 starts, which were made by docking it at random sites. It then tried 64 changes to the lowest. Another learned potential relaxed 144 more starts. DFT relaxed 5 of the proposed structures.", "known_errors": ["Against 9 binding energies of H, O and small molecules on Ru, Rh and Ir, derived from measurements, the mean absolute error was 0.33 eV (29% of the mean size) in rev-vdW-DF2, 0.49 (43%) in r²SCAN+rVV10, 0.33 (29%) in optB88-vdW and 0.29 (25%) in RPBE. In rev-vdW-DF2, all of them were too strong. RPBE's error is mostly that of NH₃ and two alkanes, which it binds too weakly or not at all. In rev-vdW-DF2, 7 differences between them of over 0.2 eV (0.61 on average) were 25% off, and 100% had the right sign. So rev-vdW-DF2 missed our pass mark (0.2 eV and 25%, with differences under 50% off and 85% right in sign). Trends between faces are barely tested. No measured case had a halogen, a precursor or a large ligand, or was on Mo or a compound.", "A random 75 early fragments were searched again, about three times as hard and from another seed. In rev-vdW-DF2 that found a state over 0.1 eV lower (3% of a mean formation energy) in 6 of them, by at most 0.8 eV. The larger ones among them had had about 50 to 65 starts on PET-MAD, where later ones have 112."], "formation_energy_eV": {"reaction": "2 CH4(g) + NH3(g) → CH3NHC* + 3.5 H2(g)", "rev-vdW-DF2": 1.7, "r²SCAN+rVV10": 2.26, "optB88-vdW": 1.71, "RPBE": 2.76, "range": "1.06 eV, 50% of their mean size (0.56 eV without RPBE)", "signs": "agree"}, "in_rev-vdW-DF2": {"bonded": "C to 3 Co", "bonds_to_the_slab_Å": {"C1–Co(s)": [1.85, 1.88, 1.98]}, "own_bonds_Å": {"C1–N2": 1.34, "N2–H3": 1.02, "N2–C4": 1.46, "C4–H5": 1.1, "C4–H6": 1.1, "C4–H7": 1.1}, "bader_charge_e": -0.27, "bader_charges_e": {"C1": 0.03, "N2": -1.12, "H3": 0.4, "C4": 0.34, "H5": 0.03, "H6": 0.02, "H7": 0.04}, "work_function_eV": {"clean": 5.21, "with_it": 4.1}, "d_band_centre_of_the_bonded_atoms_when_clean_eV": -1.39, "moment_of_the_cell_μB": {"clean": 106.89, "with_it": 105.07}, "largest_move_of_a_slab_atom_Å": 0.06, "wavenumbers_cm-1": "60 73 106 132 236 307 356 396 591 978 1088 1120 1295 1383 1416 1431 1462 2925 2983 3037 3433", "poses_and_their_eV_above_it_on_the_structures_mesh": [["C to 3 Co", 0.0], ["C to 3 Co", 0.06]], "structure_Å": "C1 0.00 0.00 1.26; N2 -0.14 -0.09 2.59; H3 0.17 -0.94 3.05; C4 -0.57 1.03 3.43; H5 0.24 1.76 3.56; H6 -0.88 0.64 4.41; H7 -1.42 1.54 2.95; Co(s) -1.33 -0.81 0.05; Co(s) 1.18 -0.82 0.05; Co(s) -0.09 1.39 0.05"}, "run_times": ["a search for a fragment's poses with the learned potential PET-MAD (71 atoms): 325 s on 16 vCPUs (AMD EPYC).", "relaxations with a learned potential, and not DFT (71 atoms): 28 s on one shared H100.", "rev-vdW-DF2 relaxation of a slab, 6 runs (64 to 71 atoms): 82 to 458 s each on 16 vCPUs (AMD EPYC, Intel Xeon).", "rev-vdW-DF2 single point on a slab, with a search for lower electronic states, 3 runs (64 to 71 atoms): 138 to 294 s each on 16 vCPUs (Intel Xeon).", "r²SCAN+rVV10 single point on a slab, with a search for lower electronic states, 2 runs (64 to 71 atoms): 241 to 268 s each on 16 vCPUs (AMD EPYC).", "optB88-vdW single point on a slab, with a search for lower electronic states, 2 runs (64 to 71 atoms): 218 to 277 s each on 16 vCPUs (Intel Xeon).", "RPBE single point on a slab, with a search for lower electronic states, 2 runs (64 to 71 atoms): 124 to 154 s each on 16 vCPUs (AMD EPYC, Intel Xeon).", "rev-vdW-DF2 force constants of an adsorbate by finite differences in the DFT code, 2 runs (71 atoms): 422 to 1,005 s each on 16 vCPUs (AMD EPYC, Intel Xeon)."]}